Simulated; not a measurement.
{"formula": "TcC3O3Cl", "space_group": "I-43m", "property": "lattice thermal conductivity", "of": {"temperature_K": 300}, "method": {"name": "the phonons' Boltzmann equation with three-phonon, four-phonon and isotope scattering, and wave-like tunnelling between branches, on forces from r²SCAN+rVV10", "program": "The DFT code, phono3py 4.13 and FourPhonon 1.3, with our own scripts for the force constants", "known_error": "In our tests near 300 K, some in PBEsol, crystals that were too anharmonic for this method or had imaginary modes came out at 0.3 to 4 times the measured value."}, "notes": ["The crystal is taken as perfectly ordered, and any mixing of its elements on one kind of site, as in a solid solution, would usually lower the conductivity, and greatly if their masses differ widely.", "Tc is taken as one isotope, and the defects that radioactive decay leaves in a real crystal, which lower its conductivity, are left out.", "Wavevectors q are in the reciprocal axes of the conventional cell.", "The remaining notes are on the crystal's structure and ground state.", "In a crystal of molecules, the gap in r²SCAN+rVV10 was typically 35 to 45% narrower than by G₀W₀ in our tests."], "caution": "Some of these results are doubtful; see the notes after them.", "structure": {"cell": {"a": 10.113}, "sites": [["Tc", "8c", 0.1349, 0.1349, 0.1349], ["C", "24g", 0.1368, 0.1368, 0.3216], ["O", "24g", 0.1387, 0.1387, 0.435], ["Cl", "8c", 0.382, 0.382, 0.382]], "relaxed_in": "r²SCAN+rVV10", "starting_structure": "a calculated one from the Materials Cloud three-dimensional crystals database, as copied in the data set Massive Atomic Diversity"}, "values": {"conductivity_W_per_m_K": null}, "ground_state": {"method": "r²SCAN+rVV10", "program": "dft", "energy_above_hull_meV_per_atom": 131, "magnetic_order": "none"}, "notes_on_the_results": {"notes": ["The conductivity isn't settled, since the calculation gives its phonons a mean width of 21.5% of their frequencies, counting none as over 100%, which is too wide for the method, whose limit is 8%. That width may be the method's error, since the crystal has stiff bonds, with phonons up to 2117 cm⁻¹, and where such bonds swing, as in a molecular ion, this method can overstate four-phonon scattering. Without four-phonon scattering, whose calculated rates are unsure once they are so high, the mean width would be 1.8%. The fitted force constants give no imaginary phonon.", "Much of the heat would pass by tunnelling between modes, which this method overestimates in a crystal of weakly bound layers, chains or molecules. The solution itself came to 0.81 W/(m K), as a mean over directions. That and the figures below may be far off, and count as no values. In our tests, crystals that were too anharmonic mostly came out at 0.4 to 0.9 times their measured conductivities, but CuI at 4 times. The force constants were fitted to the forces in 44 randomly displaced supercells, with Born charges found by perturbation theory with r²SCAN.", "The heat capacity is 1.80 MJ/(m³ K). In displacements as large as classical thermal motion's, the cubic forces are 14% of the harmonic ones. The strongest bonds set that figure, which says little of a loosely held atom. Over all the modes, most of which carry little heat, the phonons' widths are on average 21.5% of their frequencies, and would be 1.8% without four-phonon scattering. Four-phonon collisions make 47% of the scattering of those that carry the heat.", "Half of the heat is carried by phonons below 27 cm⁻¹, and nine tenths below 50, in a spectrum that reaches 2117 and whose widest gap runs from 682 to 1979. Half is carried by free paths of over 7.2 nm, in modes that hold 0.57% of the heat capacity. Half is carried by phonons that are faster than 1.7 km/s, and half by those that live longer than 3.9 ps. These medians follow whichever modes still carry the heat, so more scattering can raise them.", "By frequency, 27% of the heat is carried below 20 cm⁻¹, and from there, in steps of 10 cm⁻¹, the shares are 41, 16, 7 and 5%, with 5% above 60. By branch, counted from the lowest at each wavevector, the first 6 carry 32, 34, 23, 2, 2 and 2%, and the other 90 together 5%.", "These are the 8 modes with the largest shares of the heat on this mesh of 125 wavevectors, each with its number of equivalent wavevectors, its frequency, speed and lifetime, and their joint share: branch 3 at q = (1/5, 1/5, 0), ×12, 28 cm⁻¹, 2.7 km/s, 4.1 ps, 16.0%; branch 2 at q = (1/5, 1/5, 0), ×12, 18 cm⁻¹, 1.9 km/s, 7.8 ps, 15.1%; branch 1 at q = (1/5, 1/5, 0), ×12, 13 cm⁻¹, 1.4 km/s, 11 ps, 11.6%; branch 2 at q = (2/5, 1/5, 1/5), ×24, 29 cm⁻¹, 1.7 km/s, 3.9 ps, 9.3%; branch 1 at q = (3/5, 1/5, 0), ×24, 36 cm⁻¹, 1.9 km/s, 2.5 ps, 6.1%; branch 1 at q = (2/5, 1/5, 1/5), ×24, 25 cm⁻¹, 1.5 km/s, 3.4 ps, 6.0%; branch 2 at q = (2/5, 0, 0), ×6, 26 cm⁻¹, 1.9 km/s, 5.0 ps, 4.0%; branch 1 at q = (2/5, 0, 0), ×6, 26 cm⁻¹, 1.9 km/s, 5.0 ps, 4.0%. The modes nearest Γ also stand for the longer waves that the mesh misses, so their shares, and those of the lowest frequencies, depend on the mesh. The four-phonon rates are sampled at random, so the lifetime and share of a mode that is scattered mostly that way can be far off.", "It would be 39% higher without four-phonon scattering, the same with one isotope of each element, and the same by relaxation times. Tunnelling between modes gives 68% of it, or 0.55 W/(m K), which is left out of the shares of the heat above. Our own correction for the longest sound waves, which phono3py's mesh samples poorly, gives 7% of the conductivity. In grains of 100 nm, whose walls scatter every phonon, it is 0.78 W/(m K), or 96% as much. That includes 0.55 W/(m K) of tunnelling, which was calculated again with the walls' scattering added to the modes' widths. Of the heat in those grains, tunnelling aside, half is carried below 27 cm⁻¹ and nine tenths below 52, and the lowest three branches carry 88%. Tunnelling isn't calculated again for the mean values without four-phonon scattering and with one isotope of each element, but is held at 0.55 W/(m K).", "By the fitted force constants, the lowest optical mode at Γ is 62 cm⁻¹, with 38% of its kinetic energy on Tc, 32% on O and 21% on C; and the lowest mode of the waves that double the cell, at N, is 28 cm⁻¹, moving the atoms mostly across the wavevector, with 50% of its kinetic energy on Tc, 19% on Cl, 16% on O and 15% on C. Under 40 cm⁻¹ the fit can be off by tens of cm⁻¹, and can hide a weak instability. A mode can be low because its atoms are heavy, so these shares needn't show which atom is held most loosely.", "At 300 K its phonons are strongly damped. Heat then also shifts their frequencies, which is left out, and can change the value by a third or more. The widths and the four-phonon share may be too high, and the conductivity too low, since the crystal has stiff bonds, with phonons up to 2117 cm⁻¹, and where such bonds swing, as in a molecular ion, this method can overstate four-phonon scattering.", "A separate calculation of its harmonic spectrum, by frozen waves, found no imaginary mode at its own wavevectors."]}, "run_times": {"this_property": ["Drawing of randomly displaced supercells: 2 s on 4 vCPUs (Intel Xeon).", "r²SCAN+rVV10 single point, 48 runs: from 8 s (96 atoms, 2 k-points) to 50 s (128 atoms, 4 k-points) on 16 vCPUs, summing to 16 min.", "r²SCAN DFPT permittivity and Born charges with their ground state (32 atoms, 3×3×3 k-mesh, further k-points of its own for the field's response): 10 s on 16 vCPUs (AMD EPYC).", "phono3py and FourPhonon, phonon Boltzmann transport with three-phonon scattering and randomly sampled four-phonon processes, after a fit of force constants to given forces (32 atoms, 125 three-phonon q-points): 91 s on 16 vCPUs (AMD EPYC).", "Together these used 4.6 vCPU-hours."]}}